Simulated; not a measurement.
{"formula": "Rb3CrF6", "space_group": "Fm-3m", "property": "band gap and magnetic moments under pressure", "method": {"name": "r²SCAN+U (U = 1 eV on Cr), from cells of slightly less and more volume with the shape and atoms relaxed, at 0 K", "program": "dft", "known_error": "In our tests of r²SCAN on nine mostly stiff crystals without moments, the gap's dE/d ln V was on average 1.0 eV from the measured one and its dE/dP 7 meV per GPa, though a soft crystal's error per GPa can be many times that, and those tests say nothing of a magnet's slopes."}, "notes": ["The remaining notes are on the crystal's structure and ground state.", "In our tests on five chlorides and bromides, the gap in r²SCAN with a U was up to 1.5 eV too narrow. We have tested no fluoride, whose gap may be several eV too narrow.", "r²SCAN+U can choose the wrong magnetic order, or give one to a crystal that really has none."], "caution": "The crystal's structure or ground state is in some doubt; see the notes after the results.", "structure": {"cell": {"a": 9.035}, "sites": [["Rb", "4a", 0, 0, 0], ["Rb", "8c", 0.25, 0.25, 0.25], ["Cr", "4b", 0.5, 0.5, 0.5], ["F", "24e", 0.2884, 0, 0]], "relaxed_in": "r²SCAN+U (U = 1 eV on Cr)", "starting_structure": "a calculated one from the Materials Cloud three-dimensional crystals database, as copied in the data set Massive Atomic Diversity"}, "values": {"gap_slope_with_pressure_meV_per_GPa": 36.6, "gap_slope_with_log_volume_eV": -1.47, "least_direct_gap_slope_with_log_volume_eV": -1.47, "log_moment_slope_with_log_volume": 0.03, "hydrostatic_bulk_modulus_GPa": 40.1}, "ground_state": {"method": "r²SCAN+U", "program": "dft", "energy_above_hull_meV_per_atom": 13, "band_gap_eV": 4.3, "magnetic_order": "ferromagnetic", "kind_of_order_is_decided_in_this_method": false}, "notes_on_the_results": {"notes": ["With 2% less and more volume (steps of 0.02 in ln V), and the shape and atoms relaxed, in the same magnetic order, the pressure changes by +0.85 and −0.76 GPa, which is a bulk modulus of 40.1 GPa.", "The r²SCAN+U gap changes by +30 meV when squeezed and by −29 meV when stretched, so dE/d ln V is −1.47 eV and dE/dP is 36.6 meV per GPa.", "The gap stays direct, so the least direct gap has nearly the same slope.", "The integral of the spin density's size, which is 0.31 μB per atom, changes by −0.05% when squeezed and by +0.05% when stretched, so d ln m/d ln V is 0.03. The net moment doesn't change.", "The remaining notes are on the crystal's structure and ground state.", "The crystal lies 13 meV per atom above another structure of this formula, one built by analogy with a form of Na₃CrF₆, in space group P2_1/c.", "The magnetic order is undecided, since the lowest states are too close to rank with confidence."]}, "run_times": {"this_property": ["r²SCAN+U relaxation in a fixed cell, 3 runs (10 atoms, 6×6×6 k-mesh, spin-polarised): from 6 s (1 step) to 10 s (3 steps) on 16 vCPUs (AMD EPYC), summing to 26 s.", "r²SCAN+U single point with band energies, 3 runs (10 atoms, 6×6×6 k-mesh, bands at 22 k-points, spin-polarised): 17 to 20 s each on 4 vCPUs (AMD EPYC), summing to 57 s.", "Together these used 11 vCPU-minutes."]}}